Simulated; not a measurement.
{"formula": "Nb3RuPt2", "space_group": "Pmma", "property": "magnetic ground state among collinear orders", "method": {"name": "r²SCAN", "program": "dft", "known_error": "On metals with no moment on V to Ni or in an f shell in our tests, it told rightly whether a magnet has a net moment or is an antiferromagnet in 4 of 7, gave moments to 7 of 18 that have no magnetic order, and made weak magnets' moments several times too large. Its competing phases and elements may have used any of our builds. Put on one zero, their energies agreed within 0.13 meV per atom in nine of ten, but about one magnetic run in fifty ended in another state."}, "notes": ["The moments are spins alone, and a site's is that within a sphere whose radius is about 0.4 of its atom's shortest bond.", "A label such as Nb1 counts that element's sites, in the structure's order.", "The values with spin–orbit coupling rest on a further run, with no atom moved and the spins started along c. All the others leave it out."], "caution": "Some of these results are doubtful; see the notes after them.", "structure": {"cell": {"a": 13.837, "b": 2.827, "c": 4.956}, "sites": [["Nb", "2e", 0.25, 0, 0.1959], ["Nb", "4i", 0.0916, 0, 0.8121], ["Ru", "2f", 0.25, 0.5, 0.6849], ["Pt", "4j", 0.0801, 0.5, 0.319]], "relaxed_in": "r²SCAN", "starting_structure": "a calculated one from the Open Quantum Materials Database"}, "values": {"magnetic_order": "antiferromagnetic", "kind_of_order_is_decided_in_this_method": false, "net_moment_μB_per_formula_unit": 0.0, "site_moments_μB": {"Nb1": [0.26, -0.26], "Nb2": [0.16, -0.16]}, "with_spin_orbit": {"sizes_of_spin_moments_μB": {"Nb": 0.18}}, "without_it_on_the_same_k_points": {"sizes_of_spin_moments_μB": {"Nb": 0.18}}, "list_of_orders": [{"order": "the ground state's order (spins opposed in none of the Nb1–Nb1 pairs at 2.82 Å, none of the Nb2–Nb2 pairs at 2.82 Å, none at 3.15 Å and all of the Nb1–Nb2 pairs at 3.76 Å)", "energy_meV_per_magnetic_atom": -2.2}, {"order": "spins opposed in none of the Nb1–Nb1 pairs at 2.82 Å, none of the Nb2–Nb2 pairs at 2.82 Å, all at 3.15 Å and all of the Nb1–Nb2 pairs at 3.76 Å (0.3 μB on only 1/3 of the Nb)", "energy_meV_per_magnetic_atom": -1.4}, {"order": "parallel spins", "energy_meV_per_magnetic_atom": 0}, {"order": "spins opposed in all of the Nb1–Nb1 pairs at 2.82 Å, all of the Nb2–Nb2 pairs at 2.82 Å, none at 3.15 Å and all of the Nb1–Nb2 pairs at 3.76 Å (0.3 μB on only 1/3 of the Nb)", "energy_meV_per_magnetic_atom": 2.4}]}, "ground_state": {"method": "r²SCAN", "program": "dft", "energy_above_hull_meV_per_atom": 79}, "notes_on_the_results": {"notes": ["By their coarse meshes of k-points, the list's energies can be several meV off.", "The magnetic order is undecided, since the lowest states are too close to rank with confidence. One of them has a net moment of 0.8 μB per formula unit, and the values are for another. Spins are parallel out to 3.15 Å, and opposed in all of the Nb1–Nb2 pairs at 3.76 Å and in all of the Nb2–Nb2 pairs at 4.00 Å. The spins form (001) layers 1.9 to 3.1 Å apart, two up and two down. DFT often gives a metal weak moments that the real one lacks, so this one's may not be real.", "This is the lowest state found from 27 collinear starts. The list's distances and energies, per Nb, are from rougher runs with fewer k-points, on the structure relaxed from parallel spins. With the two compared states relaxed and with the full k-points, this state lies 2.2 meV per Nb below parallel spins. The list leaves out further states, from +0.2 up."]}}